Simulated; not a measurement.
{"formula": "Sr2CuAu4Zn3", "space_group": "P-4m2", "property": "Bader charges", "method": {"name": "r²SCAN, with Bader's analysis of the density", "program": "our DFT code", "known_error": "In our tests on over 100 crystals, our DFT code's and VASP's mean charges of an element differed by 0.01 e in the median, and by about 0.3 e at most, in perchlorates, where our DFT code's match a calculation with all the electrons."}, "notes": ["Sites are numbered by element in the order of the structure's list, and are given only where an element's atoms differ by 0.05 e or more.", "A Bader charge is not an oxidation state: in a salt it's usually smaller, and in an alloy it also counts how the atoms share the space.", "Our own script averages the atoms' charges, and gives any maximum of the density on a bond between two like atoms of a non-metal or metalloid to those atoms.", "Electrons between the atoms, as in an electride, count as an atom's unless the density has a maximum there.", "The values leave out spin–orbit coupling."], "structure": {"cell": {"a": 4.564, "c": 10.058}, "sites": [["Sr", "2g", 0, 0.5, 0.2475], ["Cu", "1a", 0, 0, 0], ["Au", "1c", 0.5, 0.5, 0.5], ["Au", "1d", 0, 0, 0.5], ["Au", "2g", 0, 0.5, 0.8762], ["Zn", "1b", 0.5, 0.5, 0], ["Zn", "2g", 0, 0.5, 0.6235]], "relaxed_in": "r²SCAN", "starting_structure": "a calculated one from the Alexandria database"}, "values": {"mean_charges_e": {"Sr": 1.46, "Cu": 0.01, "Au": -0.96, "Zn": 0.3}, "charges_of_unlike_sites_e": {"Au1": -0.84, "Au2": -0.83, "Au3": -1.08, "Zn1": 0.26, "Zn2": 0.32}, "mean_basin_volumes_Å3": {"Sr": 19.1, "Cu": 16.1, "Au": 27.2, "Zn": 15.4}}, "ground_state": {"method": "r²SCAN", "program": "our DFT code", "energy_above_hull_meV_per_atom": 43, "magnetic_order": "none"}, "run_times": {"this_property": ["Our DFT code, r²SCAN single point with Bader charges (10 atoms, 432 k-points): 58 s on 4 vCPUs (AMD EPYC)."]}}